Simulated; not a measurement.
{"formula": "Ag2NiF8", "space_group": "P2_1/c", "property": "effective masses", "method": {"name": "r²SCAN+U without spin–orbit coupling or phonons, as the bare bands' conductivity masses, averaged over each edge's carriers at 300 K", "program": "The DFT code and BoltzTraP2 26.3.1"}, "notes": ["A carrier's mass is the harmonic mean over directions.", "The distance to the next band is the least at one k-point, among the states within 0.1 eV of the edge.", "The moments are held in their order, which a real crystal may have lost at 300 K. Another order, even of nearly the same energy, can halve or double a heavy mass.", "These masses can depend strongly on the U, and with the same U two codes differed by a quarter in one of our tests. Real carriers in such a crystal may hop as small polarons, which are left out.", "Coordinates of k are in the reciprocal axes of the conventional cell.", "The remaining notes are on the crystal's structure and ground state.", "In our tests on five chlorides and bromides, the gap in r²SCAN with a U was up to 1.5 eV too narrow. We have tested no fluoride, whose gap may be several eV too narrow.", "r²SCAN+U can choose the wrong magnetic order, or give one to a crystal that really has none."], "caution": "Some of these results are doubtful; see the notes after them.", "structure": {"cell": {"a": 5.448, "b": 5.162, "c": 10.871, "beta": 108.79}, "sites": [["Ag", "4e", 0.3591, 0.2249, 0.3259], ["Ni", "2a", 0, 0, 0], ["F", "4e", 0.0551, 0.1387, 0.1788], ["F", "4e", 0.1555, 0.1986, 0.4436], ["F", "4e", 0.3332, 0.6902, 0.5295], ["F", "4e", 0.4396, 0.7341, 0.2886]], "relaxed_in": "r²SCAN+U (U = 2.4 eV on Ni)", "starting_structure": "a guess, made by putting other elements into another crystal's structure, and relaxing or resizing it with learned potentials"}, "values": {"electron_mass_mₑ": 1.6, "electron_masses_by_direction_mₑ": {"at 29° from [101]": 0.78, "at 9° from [10−1]": 1.8, "along b": 22}, "electron_density_of_states_mass_mₑ": 2.8, "effective_density_of_conduction_states_at_300_K_per_cm3": 1.2e+20, "conduction_bottom_at": "zone-boundary point k = (0.5, 0, 0)", "distance_to_the_next_conduction_band_of_its_spin_eV": 0.0, "hole_mass_mₑ": 5.7, "hole_masses_by_direction_mₑ": {"along b": 2.9, "at 11° from a": 6.9, "at 11° from the normal to the ab plane": 31}, "hole_density_of_states_mass_mₑ": 5.6, "effective_density_of_valence_states_at_300_K_per_cm3": 3.3e+20, "valence_top_at": "zone-boundary point k = (0, 0.5, 0.5)", "distance_to_the_next_valence_band_of_its_spin_eV": 0.05}, "ground_state": {"method": "r²SCAN+U", "program": "dft", "energy_above_hull_meV_per_atom": 0, "magnetic_order": "antiferromagnetic"}, "notes_on_the_results": {"notes": ["HSE06 puts the valence top at zone-boundary point k = (0.5, 0, 0), so the holes' masses may differ from these.", "The gap of these bands, 1.21 eV, is well under HSE06's, 2.30, but HSE06 can overstate the gaps of such compounds, so either may be the nearer."], "on_the_method": {"known_error": "We have no test on magnets or on bands as narrow as its holes', whose masses depend strongly on the functional and the U, and whose real carriers often hop as small polarons."}}, "run_times": {"this_property": ["r²SCAN+U single point with band energies, 5 runs (22 atoms, 140 k-points, spin-polarised): from 47 s (bands at 91 k-points) to 78 s (bands at 320 k-points) on 16 vCPUs (AMD EPYC), summing to 5.4 min.", "BoltzTraP2, band interpolation and Boltzmann transport (22 atoms, 24 bands, 605 irreducible k-points): 15 s on 4 vCPUs (AMD EPYC).", "Together these used 87 vCPU-minutes."]}}